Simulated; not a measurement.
{"formula": "Bi14O16(SeO4)5", "space_group": "C2", "property": "point defect", "of": {"defect": "interstitial Bi"}, "method": {"name": "r²SCAN supercell at one k-point, searched from several starting structures in PBEsol, relaxed in VASP, given its energies by single points in our DFT code, corrected for its size, and set against HSE06's band edges", "program": "VASP 6.6.1 for the supercells' structures, with our DFT code for their energies, our DFT code for the band edges and the permittivity, and pydefect 0.10.1 for the correction", "known_error": "This sort of defect wasn't checked systematically, but donors' levels deeper than 0.1 eV were 0.4 eV from measured ones on average, and anion vacancies' 0.6 eV; formation energies were 0.5 eV off for Schottky and Frenkel pairs, nearly all in halides, and a like calculation of neutral oxygen vacancies was 0.8 eV off. All those tests but the oxygen vacancies' had VASP's energies for the supercells, and not our DFT code's. The cells weren't relaxed again in our DFT code, which would usually change the energies only slightly. A capture's relaxation and emission peak are more sensitive to that."}, "notes": ["Charges from +3 to +1 were calculated, in a supercell of 110 atoms whose images lie 10.1 Å apart. There, at one mean-value k-point, away from Γ, VASP relaxed twelve defect structures with PBEsol, and then, with r²SCAN, the best at each charge that the defect held. A relaxation stops, often at its first step in the second functional, once it is predicted to gain under 4 meV more in the first or 8 meV in the second, and that gain is counted. One that runs out of steps may have up to 50 meV left. The size correction (after Kumagai and Oba) uses a static permittivity of 22 to 47 by axis.", "Each charge's spin was chosen at a k-point that splits degenerate levels, and in PBEsol unless another came close there, so a higher one may be the true one. Only its likeliest places were calculated, so a lower one may have been missed. Only the nearest neighbours are listed, so longer bonds may be left out. In such a compound of Bi, HSE06's gap may be too wide as well as too narrow, and the levels' depths err with it. The edges' error also passes into the formation energies of charged states, and of those with a shallow or localised carrier.", "The remaining notes are on the crystal's structure and ground state.", "With spin–orbit coupling a gap in r²SCAN is usually too narrow, so it needn't be nearer the real one than the gap without."], "caution": "Some of these results are doubtful; see the notes after them.", "structure": {"cell": {"a": 35.095, "b": 5.72, "c": 8.316, "beta": 101.44}, "sites": [["Bi", "4c", 0.0262, 0.0028, 0.3217], ["Bi", "4c", 0.0513, 0.499, 0.6129], ["Bi", "4c", 0.1021, 0.4945, 0.2621], ["Bi", "4c", 0.1314, 0.9895, 0.5538], ["Bi", "4c", 0.1788, 0.0031, 0.2172], ["Bi", "4c", 0.2107, 0.5707, 0.5323], ["Bi", "4c", 0.2441, 0, 0.8178], ["Se", "2a", 0, 0.4949, 0], ["Se", "4c", 0.0796, 0.0038, 0.938], ["Se", "4c", 0.1682, 0.5238, 0.893], ["O", "2b", 0, 0.2317, 0.5], ["O", "2b", 0, 0.7249, 0.5], ["O", "4c", 0.0132, 0.3366, 0.8538], ["O", "4c", 0.0356, 0.6575, 0.1016], ["O", "4c", 0.0443, 0.8658, 0.8116], ["O", "4c", 0.0669, 0.1319, 0.0991], ["O", "4c", 0.0732, 0.2731, 0.4307], ["O", "4c", 0.0778, 0.7592, 0.4444], ["O", "4c", 0.0967, 0.1939, 0.823], ["O", "4c", 0.1139, 0.8183, 0.0203], ["O", "4c", 0.1344, 0.5819, 0.7304], ["O", "4c", 0.1479, 0.2227, 0.3695], ["O", "4c", 0.1519, 0.7395, 0.3828], ["O", "4c", 0.1575, 0.4089, 0.0602], ["O", "4c", 0.1938, 0.7643, 0.9525], ["O", "4c", 0.1997, 0.9244, 0.6181], ["O", "4c", 0.1992, 0.3426, 0.8296], ["O", "4c", 0.2295, 0.7376, 0.3308], ["O", "4c", 0.232, 0.2197, 0.3066]], "relaxed_in": "r²SCAN", "starting_structure": "a guess, made by putting other elements into another crystal's structure, and relaxing or resizing it with learned potentials"}, "values": {"host_band_gap_eV": 3.86, "stable_charges": null, "transition_levels": [{"charges": "+3/+1", "above_valence_band_eV": 2.31, "below_conduction_band_eV": 1.54}], "formation_energy_with_fermi_level_at_valence_band_top_eV": {"+3": -1.58, "+2": 1.17, "+1": 3.05}, "formation_energy_with_fermi_level_in_mid_gap_eV": 4.21, "growth_for_these_energies": {"chemical_potentials_from_elements_at_0_K_eV": {"Bi": -3.06}, "in_equilibrium_with": ["solid Bi₁₀O₁₂(SeO₄)₃ (structure by analogy)", "solid Bi₂O₂(SeO₃) from the Materials Project"]}}, "ground_state": {"method": "r²SCAN", "program": "our DFT code", "energy_above_hull_meV_per_atom": 0, "magnetic_order": "none"}, "notes_on_the_results": {"notes": ["Aligned by the mean electrostatic potential, HSE06's valence-band top lies 0.54 eV below r²SCAN's, and its conduction-band bottom 0.29 eV above r²SCAN's, whose gap is 3.03 eV with the supercell's settings. These values leave out spin–orbit coupling, which narrows the ground state's gap by 0.38 eV. Unless it is said below, a deep level stays put while those edges move, so its depth changes by that edge's shift.", "The formation energies and levels are from single points in our DFT code with r²SCAN, at the same k-point, on the structures that VASP relaxed: the perfect cell's and the defect's at charges of +3, +2 and +1. The elements' energies are our DFT code's too, as the chemical potentials are. The structures, the spins, the orbitals that decide which states count, the band masses and the relaxation that follows a capture are VASP's. So are r²SCAN's own gap and band edges above, and the energy by which the perfect crystal traps a carrier, which therefore compares only roughly with the energies here.", "The level (+3/+1) takes more than one electron at once (negative U), and there the charge +2 lies 0.44 eV higher. It isn't known whether the defect can turn negative.", "At a charge of +3, it has 8 O at 2.44 to 2.51 Å. At a charge of +1, it has 5 O at 2.17 to 2.44 Å, and one O atom has moved 1.2 Å off its site.", "By these energies the crystal can't form from O₂ at 1000 K and 1 bar (−1.10 eV for O), so the growth that needs the least of that gas is taken, whether or not it is the best. From its element at 0 K, whatever else that would form, it costs 3.06 eV less.", "The search stops at a charge of +3, though the defect has more electrons to lose. So a level may be missing, and the formation energy too high where the Fermi level is low.", "These further numbers aren't settled. With a calculated band mass of 0.86 free-electron masses, a hydrogen-like model would bind the electron at a charge of 0 by roughly 0.011 eV.", "A separate search, for the crystal's doping limits, found this defect lower, with a formation energy at the valence-band top of −2.57 eV at a charge of +5 (for a charged state, that is VASP's energy plus the two codes' difference in this study). So which charges are stable isn't settled, nor is any level or energy that this undercuts. No charge more negative than +1 was calculated. The defect may rearrange again to take more carriers, so which of those are stable isn't known.", "These numbers aren't settled, and are only for information. The charges that came out stable are +3, +1 and 0. With the Fermi level at the valence-band top, the formation energy came out at 6.90 eV or less at a charge of 0. A bound isn't a run's energy, but that of the next charge with a weakly bound carrier added.", "With the Fermi level less than 0.53 eV above the valence-band top its energy is below zero, so it would form until it had pushed the Fermi level back.", "At one or more charges, the potentials at the distant atoms, on which the correction for the supercell's size is aligned, disagree among themselves. So that correction is unusually uncertain there, and the values that it's likeliest to spoil aren't given.", "The remaining notes are on the crystal's structure and ground state.", "The ground state's band edges weren't searched for again with spin–orbit coupling, so its gap with that may be too wide.", "Without spin–orbit coupling, a wide gap in r²SCAN of an oxide of Bi is typically within about 10% of the measured edge of absorption."]}, "run_times": {"this_property": ["Our DFT code, r²SCAN single point (55 atoms, 60 k-points): 39 s on 16 vCPUs (AMD EPYC).", "Our DFT code, r²SCAN single point, 4 runs (1 k-point): from 67 s (111 atoms, charged cell) to 2.8 min (111 atoms, spin-polarised, charged cell) on 4 vCPUs (Intel Xeon), summing to 7.2 min.", "Our DFT code, HSE06 single point with band energies (55 atoms, 15 k-points, bands at 3 k-points): 7.6 min on 32 vCPUs (AMD EPYC).", "Our DFT code, r²SCAN single point with band energies (55 atoms, 25 k-points, bands at 4 k-points): 28 s on 16 vCPUs (AMD EPYC).", "Our DFT code, r²SCAN DFPT Γ-point phonons, permittivity and Born charges with their ground state (55 atoms, 15 k-points, further k-points of its own for the field's response): 10 min on 16 vCPUs (AMD EPYC).", "Our DFT code, r²SCAN DFPT Γ-point phonons with their ground state (55 atoms, 60 k-points): 51 min on 16 vCPUs (AMD EPYC).", "pydefect, finite-size charge corrections, 17 runs: 2 to 3 s each on 4 vCPUs, summing to 39 s.", "Its runs, timed or not, include those on the perfect crystal, and any on an element, but not those behind its hull of competing phases."]}}